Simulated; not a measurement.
{"formula": "Pb3S2Cl2", "space_group": "C2/m", "property": "band gap", "method": {"name": "HSE06, without phonons or spin–orbit coupling, but for the values that name the coupling", "program": "dft", "known_error": "In our tests on ten halides of Tl or Pb, HSE06 without spin–orbit coupling missed the measured gap by 0.3 eV on average, either way."}, "notes": ["The change that spin–orbit coupling makes to the gap is from HSE06 made self-consistent with it.", "In our tests on five halides of Tl or Pb, HSE06's gap with the coupling was 0.4 to 1.0 eV narrower than the measured one.", "Coordinates of k are in the reciprocal axes of the conventional cell."], "structure": {"cell": {"a": 13.223, "b": 4.172, "c": 8.412, "beta": 107.97}, "sites": [["Pb", "2a", 0, 0, 0], ["Pb", "4i", 0.2209, 0, 0.6888], ["S", "4i", 0.1486, 0, 0.3351], ["Cl", "4i", 0.3695, 0, 0.0739]], "relaxed_in": "r²SCAN+rVV10", "starting_structure": "a calculated one from the Alexandria database"}, "values": {"band_gap_eV": 2.28, "gap_type": "direct", "valence_top_at": "zone-boundary point k = (1, 0, 0)", "conduction_bottom_at": "zone-boundary point k = (1, 0, 0)", "least_direct_gap_eV": 2.28, "band_gap_with_spin_orbit_eV": 1.91, "gap_type_with_spin_orbit": "indirect", "least_direct_gap_with_spin_orbit_eV": 1.99}, "ground_state": {"method": "r²SCAN+rVV10", "program": "dft", "energy_above_hull_meV_per_atom": 86, "band_gap_eV": 1.82, "band_gap_with_spin_orbit_eV": 1.52, "magnetic_order": "none"}, "run_times": {"this_property": ["HSE06 single point with band energies, 2 runs (7 atoms): 15 s (60 k-points, bands at 4 k-points) and 19 s (25 k-points, bands at 2 k-points) on 16 vCPUs (Intel Xeon).", "HSE06+SOC single point with band energies (7 atoms, 25 k-points, bands at 2 k-points): 70 s on 16 vCPUs (Intel Xeon).", "Together these used 28 vCPU-minutes."]}}